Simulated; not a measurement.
{"material": "amorphous Zn₅₀Si₃₀W₂₀ oxide", "nominal_atomic_percent": {"O": 62.96, "Si": 11.11, "W": 7.41, "Zn": 18.52}, "how_its_cells_were_made": "The learned potential PET-MAD-S 1.6 cooled 6 melts of about 99 atoms (starting temperature 3500 to 3900 K) at 76 to 85 K/ps, with its pressure corrected to DFT's, to 45% of their starting temperature, and then to 300 K in a few ps. VASP, in r²SCAN+rVV10 without spin, then relaxed each glass's atoms and volume at 0 K. Springs kept the hot anions from pairing. So fast a quench leaves more disorder than a real glass has, and the composition may really crystallise or unmix.", "cell": "Number 5 of 6. One cell's values scatter about the glass's.", "atoms_in_the_cell": {"O": 65, "Si": 11, "W": 8, "Zn": 19}, "structure": {"method": "A learned potential's quench, last relaxed in r²SCAN+rVV10 by our DFT code.", "cubic_cell_side_angstrom": 11.314, "positions_angstrom": {"O": [[9.07, 10.12, 7.81], [5.4, 1.34, 2.56], [2.83, 9.71, 0.76], [1.06, 1.69, 6.31], [10.89, 0.09, 0.31], [0.42, 6.89, 1.86], [9.19, 6.1, 0.55], [6.46, 9.97, 9.55], [4.02, 2.6, 7.26], [2.25, 2.55, 4.05], [1.2, 8.04, 4.97], [9.21, 8.79, 0.58], [5.98, 5.83, 0.77], [3.86, 9.89, 3.34], [2.36, 5.75, 3.59], [0.85, 9.53, 2.46], [11.02, 1.66, 4.11], [7.36, 7.17, 2.59], [2.39, 10.17, 7.29], [1.83, 7.62, 7.95], [5.89, 3.96, 9.42], [4.24, 4.07, 2.39], [0.17, 9.73, 9.4], [5.47, 3.47, 4.93], [2.71, 5.72, 0.71], [10.67, 7.22, 10.16], [7.82, 4.8, 7.1], [3.36, 9.22, 9.56], [9.71, 9.8, 3.2], [5.96, 8.54, 0.88], [8.35, 2.92, 9.04], [7.69, 6.13, 4.9], [8.64, 4.84, 2.6], [8.56, 9.07, 5.38], [4.26, 8.25, 7.26], [7.98, 7.58, 9.95], [8.62, 3.4, 5.09], [10.92, 10.2, 6.06], [5.19, 6.93, 9.3], [10.04, 7.74, 7.02], [3.3, 4.88, 9.7], [2.48, 0.79, 1.93], [4.67, 11.18, 10.94], [1.55, 4.83, 6.22], [2.2, 0.21, 10.25], [1.15, 3.47, 9.28], [8.56, 1.96, 2.74], [7.06, 9.96, 3.23], [11.02, 1.15, 8.89], [5.05, 0.57, 5.33], [6.37, 1.35, 9.67], [11.27, 4.42, 3.08], [5.03, 5.7, 6.96], [0.25, 4.68, 0.38], [7.29, 3.07, 0.17], [6.85, 7.67, 7.35], [9.85, 6.81, 3.4], [10.36, 4.0, 7.48], [6.89, 2.19, 6.93], [7.2, 0.01, 0.45], [9.48, 1.68, 6.48], [4.7, 7.02, 2.67], [8.38, 0.27, 4.75], [1.75, 11.25, 4.32], [2.5, 2.94, 0.31]], "Si": [[9.68, 9.3, 6.58], [9.29, 7.47, 10.89], [8.41, 10.05, 4.1], [5.35, 7.13, 7.69], [1.28, 1.44, 4.72], [6.22, 11.27, 10.47], [3.32, 10.38, 10.67], [8.35, 6.21, 3.46], [6.03, 7.18, 1.71], [6.93, 2.84, 9.9], [2.94, 8.85, 8.0]], "W": [[3.51, 5.65, 2.3], [5.32, 2.13, 6.11], [10.68, 5.54, 1.83], [2.42, 10.44, 2.47], [9.22, 1.86, 4.37], [1.85, 4.23, 10.71], [0.38, 0.0, 10.04], [8.8, 3.27, 7.27]], "Zn": [[0.99, 3.4, 7.34], [6.1, 8.22, 10.32], [5.46, 11.04, 3.56], [7.77, 9.0, 8.52], [6.35, 5.01, 5.69], [1.55, 9.77, 5.67], [3.71, 2.18, 2.66], [4.32, 4.28, 8.13], [1.36, 4.27, 4.43], [5.05, 5.39, 10.46], [7.59, 9.63, 1.33], [1.52, 6.69, 6.2], [7.71, 4.78, 0.88], [11.15, 8.24, 3.69], [10.51, 9.9, 1.45], [10.91, 0.51, 7.06], [6.96, 1.66, 1.56], [0.03, 7.85, 8.58], [8.41, 6.7, 6.67]]}}, "density": {"method": "The volume that VASP's r²SCAN+rVV10 gave after the learned potential's quench.", "known_error": "It was 4% from the measured density (root mean square) in 45 oxide glasses and dense films.", "g_per_cm3": 4.66}, "thermal_conductivity": {"method": "Calculated by the harmonic theory of Allen and Feldman, in r²SCAN+rVV10 without spin, by our plane-wave PAW DFT code. That relaxed the cell's atoms again at its volume, to 0.003 eV/Å, and found its force constants by perturbation theory, at 500 eV and Γ. They were interpolated to 4×4×4 wavevectors, with the long-ranged forces of the Born charges. A mode's diffusivity sums its couplings to the others by the heat flux, and we gave that sum's delta function a Gaussian's standard deviation of 1.1 meV, which is four spacings of the lower half of the modes. The modes have Bose–Einstein statistics, and the structure is frozen at every temperature. Anharmonicity, the long free paths of sound waves, any electrons' heat and a film's interfaces are left out.", "known_error": "It usually reads low, and it failed its check on films. For about 55 bulk oxide glasses at room temperature, it gave a median 0.8 of the measured value, and 0.65 to 1.1 for eight in ten. About a quarter of those were measured as diffusivities, which we multiplied by our own heat capacities. For 19 oxide and nitride films the median was 0.8 too, but that range was 0.5 to 1.6, and it predicted the changes between one laboratory's films no better than assuming none. In–Zn and In–Ga–Zn oxides read 0.45 to 0.75, and no oxide of Hf or Zr could be checked. Other temperatures are nearly unchecked, and the cold values can be much lower still, as Si₃N₄'s was at 100 K.", "at_300_k_w_per_m_k": 0.476, "along_x_y_and_z_at_300_k_w_per_m_k": [0.496, 0.419, 0.512], "by_temperature_w_per_m_k": {"100 K": 0.299, "150 K": 0.373, "200 K": 0.419, "250 K": 0.451, "300 K": 0.476, "400 K": 0.509, "500 K": 0.53, "600 K": 0.543}}, "dielectric_response": {"method": "Perturbation theory in r²SCAN+rVV10 by our DFT code, on a shifted 2×2×2 mesh, with the ions' part from the harmonic modes at Γ. One soft mode can dominate that part in a cell.", "known_error": "These weren't themselves checked against measurements. In 356 oxide cells both constants were a median 2% above those of a method in VASP, whose static constant erred by about 25% against measured oxides. That one was 1.6 to 1.8 times too high for five of nine films with much La or Zr, and only 0.4 to 0.6 of the four highest measured constants, those of Nb₂O₅, SrTa₂O₆, LaLuO₃ and a bismuth borate.", "electronic_dielectric_constant": 3.07, "static_dielectric_constant": 7.29, "mean_born_charges_e": {"O": -1.74, "Si": 3.3, "W": 4.54, "Zn": 2.13}}, "run_times": ["r²SCAN+rVV10 relaxation, perturbation theory with a field and Allen–Feldman sums in our DFT code (103 atoms): 610 s on 16 vCPUs (AMD EPYC)."]}